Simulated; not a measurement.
{"step": "CHCHCH* → C2H2* + CH*", "face": "MnP-type RhSi(011)", "about": "Part of a network of reactions for the thermal atomic layer deposition of RhSi on itself. The slab was cut from the crystal at rev-vdW-DF2's lattice (a = 5.570, b = 3.107, c = 6.393 Å), and is 7.0 Å thick, with its lowest 50% of atoms held and Si outermost. In rev-vdW-DF2 it had the lowest surface energy of 38 endings of 9 low-index faces that aren't polar, each in its smallest cell, at chemical potentials midway between those of the film's equilibria with its two neighbouring solids. In rev-vdW-DF2's tests of this slab with Cl, CO and an adatom, a finer k-mesh than the energies' moved an energy of adsorption by up to 0.02 eV (1.2%), and more held layers by 0.05 eV (3.8%), where the percentages are of those energies' mean size. The film is taken to be this form of the crystal, though it may grow in another, or be amorphous.", "method": "Plane-wave PAW DFT in our DFT code. rev-vdW-DF2 made the structures and vibrations, from starts that learned potentials proposed, and r²SCAN+rVV10, optB88-vdW and RPBE are single points on those structures. optB88-vdW is close kin to rev-vdW-DF2, so their agreement shows little, and RPBE has no dispersion, so it binds large fragments too weakly. A star marks what is adsorbed. Each fragment is alone in its cell on a clean face, where a film that grows is crowded and rough. Energies are electronic, with no zero-point energy unless they say so. The slab is Rh48Si48, with its lowest 48 atoms held, in a cell of 1.58 nm² by 22.5 Å, with a dipole correction. Its k-mesh is 2×2 shifted for structures and 2×2 shifted for energies, which are extrapolated from a Gaussian smearing of 0.2 eV. Each energy had a search for lower electronic states. rev-vdW-DF2's also tested for a magnet, and the other methods have spin only where it found one. Wavenumbers are with the slab held still, so by the reduced mass the stretch of a bond to one of its atoms is too low, by up to about half where that atom is much the lighter. Reactants and products are each at their lowest found, and apart, from runs that aren't among those timed here. Atoms count as bonded within 1.22 times the sum of their covalent radii plus 0.1 Å, and hollows of different stacking aren't told apart.", "search": "The learned potential PET-MAD began 18 scans and 40 guesses with the bonds half made, and refined the lowest, which it also tried at 24 other places. Another learned potential climbed from 32 copies of the lowest tops. DFT tried 3 of the lowest paths, and a lower one may exist. Moves between sites and conformers are taken to be faster than the step. One calculator jumped between all these structures, which is the likely cause of any warning on its trajectory's energy.", "known_errors": ["Against 15 barriers of small molecules on Ru, Rh, Ir and NiAl, derived from measurements (three are those of functionals that match molecular beams, one of them RPBE), the mean absolute error was 0.41 eV (46% of the mean size) in rev-vdW-DF2, 0.50 (55%) in r²SCAN+rVV10, 0.35 (39%) in optB88-vdW and 0.16 (18%) in RPBE. On average rev-vdW-DF2 put the 7 from the gas 0.56 eV (77%) too low, the 5 splittings on the surface 0.29 eV (31%) too low and the 3 recombinations 0.28 eV (22%) too high. In rev-vdW-DF2, 29 differences between them of over 0.2 eV (0.87 on average) were 58% off, and 86% had the right sign. So rev-vdW-DF2 missed our pass mark (0.2 eV and 25%, with differences under 50% off and 85% right in sign). RPBE met it. Trends between faces are barely tested. No measured case had a halogen, a precursor or a large ligand, or was on Mo or a silicide.", "A random 162 steps were searched again on PET-MAD alone, about three times as hard and from another seed. In rev-vdW-DF2 its top was over 0.1 eV lower (about 14% of a typical barrier) in 24, and that much higher in 11. Only 10 of the lower ones were converged saddles that lead to the products, and those were at most 0.5 eV lower.", "As a test of the program alone, VASP made r²SCAN+rVV10 single points on the same structures for 1099 steps of smaller fragments without spin. Its barriers differed from our DFT code's by a mean 0.004 eV (0.6% of their mean size), and by at most 0.03."], "outcome": "The top is a saddle that was converged on DFT's forces, with a negative curvature along its mode. DFT relaxations from its two sides gave the structures before and after it. Those could stop at 0.05 eV/Å, so either may be a shelf and no true minimum.", "top_above_the_reactants_eV": {"rev-vdW-DF2": 2.04, "r²SCAN+rVV10": 2.2, "optB88-vdW": 2.13, "RPBE": 2.28, "range": "0.24 eV, 11% of their mean size (0.16 eV without RPBE)"}, "reaction_energy_eV": {"rev-vdW-DF2": 1.2, "r²SCAN+rVV10": 1.19, "optB88-vdW": 1.29, "RPBE": 1.23, "range": "0.10 eV, 8% of their mean size (0.10 eV without RPBE)", "signs": "agree"}, "rates": {"about": "By transition-state theory, at kT/h over the highest in free energy of the top and the two sides, with no tunnelling, diffusion or count of equivalent paths. Where two fragments meet, a constant is per site, and is to be multiplied by both coverages. The adsorbate's atoms vibrate harmonically on a rigid slab, with imaginary modes and those under 50 cm⁻¹ raised to that, which understates the entropy of what is loosely bound.", "°C": [200, 300, 400], "forward": {"rev-vdW-DF2_zero_point_change_to_the_top_eV": -0.09, "rev-vdW-DF2_prefactor_over_the_top_at_300_°C_per_s": "3.4e+12", "log10_rate_constant_per_s": {"rev-vdW-DF2": [-8.3, -4.6, -2.0], "r²SCAN+rVV10": [-10.0, -6.0, -3.2], "optB88-vdW": [-9.3, -5.4, -2.7], "RPBE": [-10.9, -6.7, -3.8], "range": [2.6, 2.1, 1.8], "range_without_RPBE": [1.7, 1.4, 1.2]}}, "backward": {"rev-vdW-DF2_zero_point_change_to_the_top_eV": -0.01, "rev-vdW-DF2_prefactor_over_the_top_at_300_°C_per_s": "5.0e+12", "log10_rate_constant_per_s": {"rev-vdW-DF2": [3.9, 5.4, 6.5], "r²SCAN+rVV10": [2.1, 3.9, 5.3], "optB88-vdW": [3.8, 5.4, 6.5], "RPBE": [1.7, 3.6, 5.0], "range": [2.2, 1.8, 1.5], "range_without_RPBE": [1.8, 1.5, 1.2]}}}, "in_rev-vdW-DF2": {"apart": {"CHCHCH*": "C to 1 Si; C to 1 Rh and 1 Si", "CH*": "C to 2 Rh and 2 Si", "C2H2*": "C to 1 Rh and 1 Si (×2)"}, "along_the_path": {"before": {"eV_against_the_top_on_the_structures_mesh": -1.09, "parting_C1–C3_Å": 1.42, "bonded": "C to 2 Rh; C to 1 Rh; C to 1 Rh and 1 Si"}, "top": {"eV_against_the_top_on_the_structures_mesh": 0.0, "parting_C1–C3_Å": 2.08, "bonded": "C to 2 Rh and 1 Si; C to 1 Rh; C to 1 Rh and 1 Si"}, "after": {"eV_against_the_top_on_the_structures_mesh": -0.27, "parting_C1–C3_Å": 2.74, "bonded": "C to 2 Rh and 1 Si; C to 2 Rh; C to 1 Rh and 1 Si"}}, "at_the_top": {"bonds_to_the_slab_Å": {"C1–Si(s)": [1.85], "C1–Rh(s)": [2.14, 2.19], "C3–Rh(s)": [2.08], "C5–Si(s)": [1.88], "C5–Rh(s)": [2.29]}, "own_bonds_Å": {"C1–H2": 1.09, "C3–H4": 1.1, "C3–C5": 1.41, "C5–H6": 1.1}, "bader_charge_e": -1.64, "bader_charges_e": {"C1": -0.95, "H2": 0.1, "C3": -0.14, "H4": 0.05, "C5": -0.73, "H6": 0.04}, "work_function_eV": {"clean": 4.84, "with_it": 4.56}, "d_band_centre_of_the_bonded_atoms_when_clean_eV": -2.06, "largest_move_of_a_slab_atom_Å": 0.35, "wavenumbers_cm-1": "281i 289 335 370 422 444 574 601 622 745 854 930 1105 1198 1245 2975 3008 3068", "structure_Å": "C1 0.00 0.00 0.93; H2 -0.50 -0.12 1.90; C3 -0.42 2.02 1.22; H4 0.24 2.30 2.05; C5 -1.74 2.51 1.32; H6 -1.91 3.18 2.17; Rh(s) -0.79 -1.01 -0.78; Rh(s) 0.66 1.53 -0.49; Si(s) 1.60 -0.72 0.32; Rh(s) -1.27 3.51 -0.68; Si(s) -3.21 2.25 0.18"}}, "run_times": ["a search for a fragment's poses with the learned potential PET-MAD (102 atoms): 544 s on 16 vCPUs (AMD EPYC).", "a search for a step's saddles with the learned potential PET-MAD (102 atoms): 841 s on 16 vCPUs (AMD EPYC).", "rev-vdW-DF2 search for a saddle and its ends in our DFT code, with the learned potential PET-MAD choosing the steps, 2 runs (102 atoms): 457 to 625 s each on 16 vCPUs (AMD EPYC).", "rev-vdW-DF2 relaxation of a slab in our DFT code (96 atoms): 34 s on 16 vCPUs (AMD EPYC).", "rev-vdW-DF2 single point on a slab in our DFT code, with a search for lower electronic states, 3 runs (96 to 102 atoms): 20 to 339 s each on 16 vCPUs (AMD EPYC).", "r²SCAN+rVV10 single point on a slab in our DFT code, with a search for lower electronic states, 2 runs (96 to 102 atoms): 98 to 127 s each on 16 vCPUs (AMD EPYC).", "optB88-vdW single point on a slab in our DFT code, with a search for lower electronic states, 2 runs (96 to 102 atoms): 34 to 53 s each on 16 vCPUs (AMD EPYC).", "RPBE single point on a slab in our DFT code, with a search for lower electronic states, 2 runs (96 to 102 atoms): 19 to 22 s each on 16 vCPUs (AMD EPYC).", "searches for saddles and their ends with a learned potential, and not DFT (102 atoms): 21 s on one shared H100.", "rev-vdW-DF2 force constants of an adsorbate by finite differences in our DFT code (102 atoms): 947 s on 16 vCPUs (AMD EPYC)."]}